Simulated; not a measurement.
{"material": "amorphous Sc₀.₆Zr₀.₄O₁.₇ on Si", "family": "amorphous insulators on silicon, germanium and other cubic channels", "design": {"channel": "Si", "host": "Sc", "guest": "Zr", "share": 0.4, "nitrogen": 0}, "what": "one cell of amorphous Sc₀.₆Zr₀.₄O₁.₇", "formula": "Sc24Zr16O68", "method": "Quenched from the melt with the learned potential PET-MAD, which also gave the vibrations, and relaxed with its cell in r²SCAN (our DFT code). The gap with vibrations is from one snapshot, so its difference from the gap at rest is noisy. A gap is at Γ. It passes over one filled level for every 20 anions, and up to as many empty ones that are spread over fewer than ten atoms. The optical permittivity is from r²SCAN in VASP.", "check_against_measurements": {"summary": "This method failed its check, against internal photoemission from one group on 12 channels and photoemission from seven groups on silicon. Between channels, a change in the insulator's conduction edge over the channel's valence edge was 0.68 eV off (root mean square), where 0.5 was allowed and predicting no change gives 0.70. A change of insulator was 0.69 eV off for electrons, against 0.64, and 0.87 for holes, against 0.92. Without silica, both were about twice as far off as predicting no change. Against internal photoemission, the conduction edges of insulators other than silica lay 0.5 eV too low on silicon, on average, and 0.5 eV too high on germanium. Barriers for holes were 0.7 eV too high on average, and Al₂O₃'s and HfO₂'s on silicon 0.9 to 2.3 eV too high. Nine of the alloy channels weren't compared, SiGe among them. The channel's gap, which the barrier for electrons subtracts, is unchecked, as are the density, the permittivity and the bonds.", "properties": {}}, "caveats": ["By our own rule, a cell is partly crystallised if its cations' strongest Bragg peak is over half a perfect crystal's. Glassy ones have 0.15 to 0.4 of it, and some lie between.", "The hybrid's gaps of these glasses can miss those of real films by about 2 eV either way. Silica's is 9.9 eV against a measured 8.9 (Afanas'ev and Stesmans, 2000)."], "quench_ps": 13.8, "partly_crystallised": false, "density_g_cm3": 4.244, "optical_permittivity_zz": 4.251, "gap_ev": {"r2scan": 4.247, "hse06": 5.412, "dielectric_dependent_pbe0": 6.036, "dielectric_dependent_pbe0_with_vibrations": 5.919}, "cations": {"Sc": {"anions_around": 5.833, "median_bond_angstrom": 2.105}, "Zr": {"anions_around": 6.188, "median_bond_angstrom": 2.12}}, "largest_force_left_ev_angstrom": 0.026, "structure_from_learned_potential": {"lattice_angstrom": [[11.257, 0.0, 0.0], [0.0, 11.257, 0.0], [0.0, 0.0, 11.257]], "sites_fractional": [["Sc", 0.6997, 0.6344, 0.1208], ["O", 0.8891, 0.3306, 0.8535], ["O", 0.0888, 0.7176, 0.155], ["Sc", 0.5679, 0.04, 0.3785], ["Zr", 0.2157, 0.8282, 0.0317], ["O", 0.82, 0.5336, 0.2101], ["O", 0.636, 0.7292, 0.9739], ["Zr", 0.6879, 0.8909, 0.9395], ["O", 0.0477, 0.4203, 0.6593], ["O", 0.1757, 0.6938, 0.9259], ["O", 0.069, 0.725, 0.4845], ["O", 0.0428, 0.8888, 0.0039], ["O", 0.4899, 0.3425, 0.2418], ["O", 0.172, 0.2331, 0.2333], ["Zr", 0.3369, 0.8958, 0.2875], ["Sc", 0.9015, 0.3428, 0.5417], ["Zr", 0.5315, 0.7106, 0.4109], ["O", 0.6521, 0.8703, 0.7551], ["Sc", 0.5236, 0.9287, 0.6488], ["Sc", 0.3644, 0.1662, 0.5229], ["O", 0.4738, 0.5713, 0.3188], ["Sc", 0.3814, 0.6344, 0.6518], ["Sc", 0.8619, 0.5038, 0.8208], ["Zr", 0.9782, 0.0545, 0.9533], ["O", 0.3268, 0.4421, 0.7126], ["O", 0.3007, 0.9828, 0.1256], ["O", 0.8698, 0.7155, 0.0664], ["Zr", 0.6881, 0.2855, 0.3131], ["O", 0.4731, 0.7757, 0.5822], ["O", 0.9802, 0.0646, 0.4171], ["O", 0.872, 0.5355, 0.521], ["O", 0.1622, 0.3863, 0.8764], ["Sc", 0.4998, 0.3606, 0.0607], ["Sc", 0.2285, 0.038, 0.726], ["O", 0.3327, 0.7428, 0.3888], ["Zr", 0.7126, 0.2864, 0.8849], ["O", 0.0761, 0.1951, 0.9762], ["O", 0.7336, 0.4771, 0.9332], ["O", 0.9779, 0.5591, 0.9415], ["Zr", 0.6849, 0.5255, 0.5812], ["Sc", 0.7673, 0.1141, 0.1163], ["O", 0.6526, 0.1109, 0.2488], ["Sc", 0.217, 0.3781, 0.5869], ["Sc", 0.0422, 0.2728, 0.7926], ["Zr", 0.9811, 0.5636, 0.1277], ["Zr", 0.1645, 0.6812, 0.3303], ["O", 0.2462, 0.5398, 0.2521], ["Sc", 0.0331, 0.8941, 0.4455], ["O", 0.5314, 0.3874, 0.8813], ["O", 0.2046, 0.6367, 0.7006], ["Zr", 0.2568, 0.5376, 0.8659], ["Sc", 0.3494, 0.2174, 0.2579], ["Sc", 0.4341, 0.2905, 0.7699], ["O", 0.3067, 0.3192, 0.416], ["Sc", 0.6419, 0.2159, 0.5894], ["O", 0.325, 0.4693, 0.0256], ["O", 0.6772, 0.6964, 0.2844], ["O", 0.0141, 0.567, 0.3152], ["O", 0.2233, 0.2072, 0.6322], ["O", 0.8877, 0.8936, 0.5852], ["O", 0.843, 0.2472, 0.2237], ["O", 0.7696, 0.9307, 0.094], ["O", 0.3798, 0.0259, 0.6323], ["O", 0.0504, 0.0708, 0.7878], ["O", 0.8566, 0.8579, 0.8502], ["O", 0.8092, 0.1155, 0.9356], ["O", 0.3388, 0.7577, 0.1464], ["O", 0.3644, 0.2249, 0.0744], ["O", 0.5152, 0.875, 0.3337], ["O", 0.3359, 0.1595, 0.8405], ["Zr", 0.0608, 0.5995, 0.6061], ["O", 0.4213, 0.6245, 0.8226], ["O", 0.2743, 0.9366, 0.8931], ["Zr", 0.9987, 0.1765, 0.2864], ["Zr", 0.3823, 0.0599, 0.9794], ["O", 0.1583, 0.8761, 0.3144], ["O", 0.6595, 0.4398, 0.4134], ["O", 0.0172, 0.3157, 0.406], ["O", 0.1786, 0.5189, 0.4798], ["O", 0.4705, 0.2911, 0.6001], ["O", 0.6212, 0.0327, 0.5471], ["O", 0.9079, 0.8011, 0.3263], ["O", 0.71, 0.7009, 0.5116], ["O", 0.6531, 0.2594, 0.0529], ["O", 0.9535, 0.0546, 0.1471], ["O", 0.7068, 0.613, 0.7415], ["Sc", 0.1389, 0.4132, 0.3186], ["Sc", 0.1879, 0.3182, 0.0418], ["O", 0.7397, 0.3765, 0.6621], ["O", 0.5044, 0.548, 0.5489], ["O", 0.5438, 0.9966, 0.9637], ["O", 0.3751, 0.0669, 0.359], ["Sc", 0.9733, 0.0508, 0.6196], ["O", 0.7745, 0.2378, 0.4602], ["Sc", 0.5837, 0.5727, 0.889], ["Sc", 0.4732, 0.4169, 0.4141], ["Zr", 0.8359, 0.6421, 0.3656], ["Sc", 0.3891, 0.5857, 0.1618], ["O", 0.9357, 0.2148, 0.6512], ["O", 0.9397, 0.6684, 0.7345], ["O", 0.6092, 0.1966, 0.768], ["O", 0.5448, 0.2183, 0.4201], ["Sc", 0.928, 0.8598, 0.1591], ["O", 0.1266, 0.9697, 0.5882], ["O", 0.0727, 0.4125, 0.138], ["Zr", 0.7955, 0.7852, 0.6859], ["Sc", 0.9816, 0.7344, 0.9087], ["O", 0.5484, 0.5389, 0.0771]]}, "structure_after_r2scan": {"lattice_angstrom": [[10.941, -0.147, -0.091], [-0.147, 11.367, 0.031], [-0.091, 0.031, 11.41]], "sites_fractional": [["Sc", 0.696, 0.6547, 0.1261], ["O", 0.8915, 0.321, 0.8516], ["O", 0.0929, 0.7137, 0.1566], ["Sc", 0.5698, 0.0437, 0.3829], ["Zr", 0.2245, 0.8269, 0.0299], ["O", 0.8099, 0.5418, 0.2096], ["O", 0.6374, 0.7323, 0.9678], ["Zr", 0.6898, 0.8962, 0.9357], ["O", 0.0461, 0.4201, 0.6598], ["O", 0.1811, 0.6927, 0.9277], ["O", 0.0641, 0.7228, 0.4839], ["O", 0.0486, 0.8877, 0.0073], ["O", 0.495, 0.3479, 0.2405], ["O", 0.1715, 0.2353, 0.2325], ["Zr", 0.3393, 0.8962, 0.2851], ["Sc", 0.901, 0.3415, 0.5403], ["Zr", 0.5308, 0.7136, 0.4141], ["O", 0.653, 0.873, 0.7541], ["Sc", 0.5238, 0.933, 0.6477], ["Sc", 0.3586, 0.1682, 0.5203], ["O", 0.4779, 0.5746, 0.3166], ["Sc", 0.3822, 0.6332, 0.6531], ["Sc", 0.8711, 0.4937, 0.818], ["Zr", 0.9779, 0.0483, 0.9524], ["O", 0.3235, 0.4434, 0.7112], ["O", 0.3061, 0.9807, 0.1242], ["O", 0.8721, 0.715, 0.0655], ["Zr", 0.6825, 0.2876, 0.3091], ["O", 0.4732, 0.778, 0.5846], ["O", 0.9799, 0.0604, 0.4169], ["O", 0.8755, 0.5347, 0.5219], ["O", 0.1612, 0.3835, 0.8772], ["Sc", 0.5, 0.3639, 0.0585], ["Sc", 0.2296, 0.0392, 0.7302], ["O", 0.3351, 0.7425, 0.3873], ["Zr", 0.7097, 0.2817, 0.8848], ["O", 0.0785, 0.1895, 0.9739], ["O", 0.7355, 0.4656, 0.9212], ["O", 0.9801, 0.5573, 0.9449], ["Zr", 0.6856, 0.5253, 0.5813], ["Sc", 0.7606, 0.1093, 0.1168], ["O", 0.6399, 0.1148, 0.2445], ["Sc", 0.2141, 0.3792, 0.5827], ["Sc", 0.0466, 0.2646, 0.7899], ["Zr", 0.9769, 0.5631, 0.1296], ["Zr", 0.1632, 0.6799, 0.3326], ["O", 0.247, 0.5417, 0.2555], ["Sc", 0.0353, 0.893, 0.4483], ["O", 0.5238, 0.3838, 0.8818], ["O", 0.2045, 0.6369, 0.7048], ["Zr", 0.2559, 0.5365, 0.8656], ["Sc", 0.3555, 0.2172, 0.2601], ["Sc", 0.4263, 0.2915, 0.7639], ["O", 0.3021, 0.321, 0.4133], ["Sc", 0.6392, 0.2211, 0.5882], ["O", 0.3228, 0.469, 0.0289], ["O", 0.6771, 0.7065, 0.2904], ["O", 0.0108, 0.5622, 0.3156], ["O", 0.2216, 0.2107, 0.6367], ["O", 0.8859, 0.8899, 0.5857], ["O", 0.8403, 0.2428, 0.2238], ["O", 0.7679, 0.9232, 0.0965], ["O", 0.382, 0.0351, 0.6343], ["O", 0.047, 0.0689, 0.7862], ["O", 0.8626, 0.8581, 0.8512], ["O", 0.8028, 0.1033, 0.9374], ["O", 0.3489, 0.7585, 0.147], ["O", 0.3636, 0.2261, 0.078], ["O", 0.5188, 0.88, 0.3418], ["O", 0.3311, 0.161, 0.844], ["Zr", 0.0582, 0.5985, 0.605], ["O", 0.4244, 0.6201, 0.8228], ["O", 0.2797, 0.9375, 0.8934], ["Zr", 0.9977, 0.1734, 0.2879], ["Zr", 0.3847, 0.066, 0.9818], ["O", 0.1582, 0.8745, 0.3162], ["O", 0.6605, 0.438, 0.4174], ["O", 0.0208, 0.3119, 0.4089], ["O", 0.1823, 0.5238, 0.4827], ["O", 0.4684, 0.2976, 0.5955], ["O", 0.6243, 0.0394, 0.5499], ["O", 0.9112, 0.7996, 0.3237], ["O", 0.7148, 0.6982, 0.5141], ["O", 0.6507, 0.2562, 0.0503], ["O", 0.954, 0.0533, 0.1478], ["O", 0.7043, 0.611, 0.74], ["Sc", 0.1395, 0.4118, 0.3168], ["Sc", 0.1845, 0.3194, 0.0443], ["O", 0.7434, 0.3764, 0.6571], ["O", 0.501, 0.5518, 0.5436], ["O", 0.5483, 0.0028, 0.9658], ["O", 0.3692, 0.0646, 0.3597], ["Sc", 0.9703, 0.0497, 0.6157], ["O", 0.7701, 0.237, 0.4553], ["Sc", 0.5895, 0.5721, 0.8898], ["Sc", 0.4706, 0.4239, 0.411], ["Zr", 0.8368, 0.6426, 0.3677], ["Sc", 0.3899, 0.5861, 0.1607], ["O", 0.9342, 0.2119, 0.6466], ["O", 0.9426, 0.6667, 0.7372], ["O", 0.6034, 0.1982, 0.7637], ["O", 0.5338, 0.218, 0.4163], ["Sc", 0.9341, 0.8605, 0.1602], ["O", 0.1287, 0.971, 0.5898], ["O", 0.0676, 0.412, 0.1396], ["Zr", 0.7955, 0.7826, 0.69], ["Sc", 0.9833, 0.7315, 0.9116], ["O", 0.5542, 0.542, 0.0748]]}, "run_times": ["r²SCAN and HSE06 on the channel's crystal in our DFT code (8 atoms): 26 s on 16 vCPUs (Intel Xeon).", "melt, quench and vibrations of the glass with PET-MAD, 6 runs (108 atoms): 1,836 to 2,384 s each on 4 vCPUs (AMD EPYC).", "r²SCAN relaxation of the glass in our DFT code, 6 runs (108 atoms): 117 to 609 s each on 16 vCPUs (AMD EPYC, Intel Xeon).", "levels of the glass in our DFT code, once with HSE06 and twice with dielectric-dependent PBE0, 6 runs (108 atoms): 247 to 283 s each on 16 vCPUs (AMD EPYC).", "melt and quench of the insulator on the channel with PET-MAD, 10 runs (220 atoms): 997 to 1,579 s each on 16 vCPUs (AMD EPYC).", "r²SCAN relaxation of the stack in our DFT code, 10 runs (220 atoms): 108 to 362 s each on 16 vCPUs (AMD EPYC, Intel Xeon)."]}